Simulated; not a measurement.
{"formula": "FeP4", "space_group": "P2_1/c", "property": "relaxed structure and ground state", "method": {"name": "RPBE", "program": "dft", "in_general": "The crystal is relaxed with density functional theory in a plane-wave PAW code, using RPBE, a GGA functional, with spin. DFT starts from a learned potential's guess (PET-MAD or PET-OMat) where that lies near the starting structure, and from the starting structure too where the guess goes far. A few collinear magnetic orders are tried wherever a moment survives, and the relaxation keeps the starting symmetry unless such an order lowers it. All this is at 0 K, for perfectly ordered crystals, without zero-point energy, spin–orbit coupling, a Hubbard U or long-range dispersion forces."}, "values": {"volume_Å3_per_atom": 14.8, "density_g_per_cm3": 4.03, "formation_energy_eV_per_atom": -0.325, "band_gap_eV": 0.88, "least_direct_gap_eV": 0.92, "magnetic_order": "none"}, "structure": {"cell": {"a": 4.651, "b": 13.78, "c": 7.069, "beta": 101.48}, "sites": [["Fe", "2a", 0, 0, 0], ["Fe", "4e", 0.1417, 0.1698, 0.3821], ["P", "4e", 0.0718, 0.7252, 0.8638], ["P", "4e", 0.1952, 0.554, 0.2506], ["P", "4e", 0.2639, 0.6129, 0.6943], ["P", "4e", 0.3441, 0.107, 0.1477], ["P", "4e", 0.3685, 0.0559, 0.5707], ["P", "4e", 0.4922, 0.2195, 0.97]], "relaxed_in": "RPBE", "starting_structure": "a calculated one from the Materials Project", "before_relaxation": {"space_group": "P2_1/c", "cell": {"a": 4.608, "b": 13.618, "c": 6.985, "beta": 101.53}, "sites": [["Fe", "2a", 0, 0, 0], ["Fe", "4e", 0.1422, 0.1695, 0.3813], ["P", "4e", 0.0733, 0.7249, 0.8643], ["P", "4e", 0.1967, 0.5535, 0.2505], ["P", "4e", 0.264, 0.613, 0.6954], ["P", "4e", 0.3458, 0.1073, 0.1465], ["P", "4e", 0.3687, 0.0559, 0.5707], ["P", "4e", 0.4926, 0.2193, 0.9687]]}}, "notes_on_the_results": {"notes": ["Relaxed FeP₄: space group P2_1/c, 30 atoms in the primitive cell, 14.80 Å³ per atom, 4.03 g/cm³", "Neighbours: Fe1 and Fe2 have 6 P at 2.19 to 2.35 Å [FeP₆ octahedron, angles 77 to 102°]. P1, P2 and P4 have 2 P at 2.19 to 2.26 Å and 2 Fe at 2.24 to 2.35 Å. P3, P5 and P6 have 3 P at 2.19 to 2.31 Å and 1 Fe at 2.19 to 2.27 Å. The shortest Fe–Fe distance is 3.54 Å.", "Formation energy: −0.325 eV per atom, from ferromagnetic bcc Fe (space group Im-3m) and black P (space group Cmce; measured enthalpies usually start from red P or else from white P, which lies higher).", "Magnetism: no moments survive from a start with parallel spins.", "Band gap (RPBE): 0.88 eV, indirect, from a point near k = (0.18, 0, −0.4) to a point near k = (0.19, 0, −0.24). At their nearest, the two edges' k-points lie 0.14 Å⁻¹ apart. The least direct gap is 0.92 eV, at a point near k = (0.24, 0, −0.33). Here k is in the reciprocal axes of the conventional cell."]}, "run_times": {"this_calculation": ["The learned potential PET-OMat, first guess at the structure, which DFT may not use (30 atoms): 12 s on 4 vCPUs (AMD EPYC).", "RPBE single point (30 atoms, 20 k-points, spin-polarised): 29 s on 4 vCPUs (AMD EPYC).", "RPBE single point, 2 runs (30 atoms): 14 s (108 k-points) and 19 s (96 k-points) on 16 vCPUs (Intel Xeon).", "RPBE relaxation (30 atoms, 56 k-points, 7 steps): 46 s on 16 vCPUs (Intel Xeon).", "RPBE single point with band energies, 3 runs (30 atoms, 56 k-points): from 8 s (bands at 21 k-points) to 19 s (bands at 124 k-points) on 16 vCPUs (AMD EPYC), summing to 36 s.", "Together these used 33 vCPU-minutes."]}}